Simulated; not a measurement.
{"series": "Loss of mmp from M(mmp)2 as a radical, in the gas", "what_changes": "the central atom, M", "about": "These values are gathered from the members' own records, and the series may have further members that aren't given here. A pair of members is compared in the methods that have both. The methods disagree on it if two put it in opposite orders, each by more than any stated margin, and it's otherwise too close to tell if one is within that margin. Signs are counted likewise. A percentage is null where the mean size is within the margin. Agreement between methods doesn't show that they're right.", "quantities": [{"quantity": "the reaction's enthalpy at 298 K, in kJ/mol", "methods_and_checks": [{"for": ["Mg(mmp)2", "Ca(mmp)2", "Sr(mmp)2", "Zn(mmp)2", "Ge(mmp)2"], "about": "Single points, in Gaussian bases, on PBE0-D3(BJ) structures, with shared vibrational and spin–orbit terms. CCSD(T) is in a triple-zeta basis, with MP2's correction to quadruple zeta. A member may never have been made. The check that follows covers only the members that are marked as within it. On 36 measured main-group bond enthalpies (nearly all to H, halogens or alkyls, and none of them to Ga or In), ωB97M-V is off by a mean of 10 kJ/mol (3.1%), and passes the marks that were set beforehand."}, {"for": ["Mn(mmp)2", "Fe(mmp)2", "Ru(mmp)2", "Co(mmp)2", "Ni(mmp)2", "Pd(mmp)2", "Pt(mmp)2", "Cu(mmp)2"], "about": "Single points, in Gaussian bases, on PBE0-D3(BJ) structures, with shared vibrational and spin–orbit terms. CCSD(T) is in a triple-zeta basis, with MP2's correction to quadruple zeta. A member may never have been made. The check that follows covers only the members that are marked as within it. On 30 measured transition metals' bond enthalpies (nearly all to F, Cl or methyl, and none of them to Zr or Hf), ωB97M-V is off by a mean of 18 kJ/mol (4.8%), and passes the marks that were set beforehand."}], "members": [{"member": "Mg(mmp)2", "ωB97M-V": 495.7, "PBE0-D3(BJ)": 459.0, "r²SCAN-D4": 453.5, "ωB97M(2)": 481.6, "CCSD(T)": 501.9}, {"member": "Ca(mmp)2", "ωB97M-V": 467.7, "PBE0-D3(BJ)": 435.4, "r²SCAN-D4": 429.7, "ωB97M(2)": 457.1, "CCSD(T)": 476.2}, {"member": "Sr(mmp)2", "ωB97M-V": 443.0, "PBE0-D3(BJ)": 410.0, "r²SCAN-D4": 406.0, "ωB97M(2)": 432.8, "CCSD(T)": 451.2}, {"member": "Mn(mmp)2", "ωB97M-V": 430.6, "PBE0-D3(BJ)": 399.8, "r²SCAN-D4": 392.8, "ωB97M(2)": 422.4}, {"member": "Fe(mmp)2", "ωB97M-V": 460.1, "PBE0-D3(BJ)": 423.3, "r²SCAN-D4": 426.1, "ωB97M(2)": 453.1}, {"member": "Ru(mmp)2", "ωB97M-V": 444.5, "PBE0-D3(BJ)": 423.8, "r²SCAN-D4": 425.6, "ωB97M(2)": 473.3}, {"member": "Co(mmp)2", "note": "The methods disagree on the spin of Co(mmp)2: the broken-symmetry doublet (a mixture of spins, with ⟨S²⟩ = 0.89 in ωB97M-V) is lower in r²SCAN-D4 and ωB97M(2). Every value is for the quartet. In ωB97M-V, Co(mmp) is a mixture of spins (⟨S²⟩ is 2.18, against 2.00 for a pure triplet), and its energy isn't corrected for that. The methods disagree on the spin of Co(mmp): the quintet is lower in PBE0-D3(BJ). Every value is for the triplet.", "ωB97M-V": 449.5, "PBE0-D3(BJ)": 433.8, "r²SCAN-D4": 427.4, "ωB97M(2)": 445.3}, {"member": "Ni(mmp)2", "ωB97M-V": 415.6, "PBE0-D3(BJ)": 403.8, "r²SCAN-D4": 417.2, "ωB97M(2)": 401.8}, {"member": "Pd(mmp)2", "note": "ωB97M-V's reaction energy is 46 kJ/mol below CCSD(T)'s 367 (both electronic), so the main value is unsure.", "ωB97M-V": 308.5, "PBE0-D3(BJ)": 298.5, "r²SCAN-D4": 322.1, "ωB97M(2)": 347.3, "CCSD(T)": 354.9}, {"member": "Pt(mmp)2", "ωB97M-V": 409.6, "PBE0-D3(BJ)": 390.1, "r²SCAN-D4": 388.4, "ωB97M(2)": 440.3, "CCSD(T)": 434.0}, {"member": "Cu(mmp)2", "ωB97M-V": 328.7, "PBE0-D3(BJ)": 322.6, "r²SCAN-D4": 340.9, "ωB97M(2)": 319.4}, {"member": "Zn(mmp)2", "note": "ωB97M-V's reaction energy is 27 kJ/mol below CCSD(T)'s 440 (both electronic), so the main value is unsure.", "ωB97M-V": 402.8, "PBE0-D3(BJ)": 377.1, "r²SCAN-D4": 371.4, "ωB97M(2)": 408.9, "CCSD(T)": 430.1}, {"member": "Ge(mmp)2", "ωB97M-V": 406.5, "PBE0-D3(BJ)": 378.6, "r²SCAN-D4": 376.3, "ωB97M(2)": 413.9, "CCSD(T)": 413.3}], "agreement": {"margin": 4.0, "all methods": {"on_each_member's_sign": {"agree": 13, "disagree": 0}, "on_each_pair's_order": {"agree": 60, "disagree": 13, "too_close_to_tell": 5}}, "PBE0-D3(BJ) against ωB97M-V": {"on_each_member's_sign": {"agree": 13, "disagree": 0}, "on_each_pair's_order": {"agree": 71, "disagree": 1, "too_close_to_tell": 6}, "mean_difference": -23.6, "mean_absolute_difference_as_percent_of_the_mean_size": 5.6, "mean_absolute_difference_in_changes_between_members_as_percent_of_their_mean_size": 21.2}, "r²SCAN-D4 against ωB97M-V": {"on_each_member's_sign": {"agree": 13, "disagree": 0}, "on_each_pair's_order": {"agree": 68, "disagree": 2, "too_close_to_tell": 8}, "mean_difference": -22.0, "mean_absolute_difference_as_percent_of_the_mean_size": 6.2, "mean_absolute_difference_in_changes_between_members_as_percent_of_their_mean_size": 36.6}, "ωB97M(2) against ωB97M-V": {"on_each_member's_sign": {"agree": 13, "disagree": 0}, "on_each_pair's_order": {"agree": 65, "disagree": 9, "too_close_to_tell": 4}, "mean_difference": 2.65, "mean_absolute_difference_as_percent_of_the_mean_size": 3.5, "mean_absolute_difference_in_changes_between_members_as_percent_of_their_mean_size": 34.5}, "CCSD(T) against ωB97M-V": {"on_each_member's_sign": {"agree": 7, "disagree": 0}, "on_each_pair's_order": {"agree": 18, "disagree": 0, "too_close_to_tell": 3}, "mean_difference": 18.3, "mean_absolute_difference_as_percent_of_the_mean_size": 4.4, "mean_absolute_difference_in_changes_between_members_as_percent_of_their_mean_size": 24.4}}}]}